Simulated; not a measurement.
{"formula": "Cr3MnRh4", "space_group": "I4/mmm", "property": "magnetic moments under pressure", "method": {"name": "r²SCAN, from cells of slightly less and more volume with the shape and atoms relaxed, at 0 K", "program": "dft", "known_error": "In our tests of r²SCAN on three strongly magnetic metals, the net moment's fall with pressure was within 12% of the measured one in two of them, but three times too small in YFe₂, and in 29 crystals whose d ln m/d ln V was 1 or more, another meta-GGA found no magnetic order in half, and typically differed by a factor of two in the rest."}, "notes": ["r²SCAN can give V, Cr or Mn moments that are too large, or that the real metal lacks, and may then make it far too soft. In one test, on ten metals in which a third or more of the atoms were of those elements and had at least 1 μB, three bulk moduli were 24 to 43% below the measured ones, and the rest within 18%.", "The remaining notes are on the crystal's structure and ground state.", "r²SCAN can give a metal moments that are too large, or that the real one lacks, and can choose the wrong order.", "r²SCAN's large moments on Cr made several metals' volumes over 5% too large in our tests."], "values": {"log_moment_slope_with_log_volume": 0.94, "hydrostatic_bulk_modulus_GPa": 181}, "structure": {"cell": {"a": 3.867, "c": 14.579}, "sites": [["Cr", "2a", 0, 0, 0], ["Cr", "4e", 0, 0, 0.252], ["Mn", "2b", 0, 0, 0.5], ["Rh", "8g", 0, 0.5, 0.1257]], "relaxed_in": "r²SCAN", "starting_structure": "a calculated one from the Alexandria database"}, "ground_state": {"method": "r²SCAN", "program": "dft", "energy_above_hull_meV_per_atom": 0, "magnetic_order": "antiferromagnetic"}, "notes_on_the_results": {"notes": ["With 2% less and more volume (steps of 0.02 in ln V), and the shape and atoms relaxed, in the same magnetic order, the pressure changes by +3.80 and −3.45 GPa, which is a bulk modulus of 181 GPa. Each 1% of volume changes a by 0.38% and c by 0.25%.", "The integral of the spin density's size, which is 1.79 μB per atom, changes by −1.92% when squeezed and by +1.85% when stretched, so d ln m/d ln V is 0.94."]}, "run_times": {"this_property": ["r²SCAN relaxation in a fixed cell, 7 runs (16 atoms, 392 k-points, spin-polarised): from 19 s (1 step) to 30 s (3 steps) on 16 vCPUs (AMD EPYC), summing to 2.8 min."]}}